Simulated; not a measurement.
{"formula": "LaPO4", "space_group": "P2_1/c", "property": "the elastic constants, and the bulk, shear and Young's moduli", "method": {"name": "small strains, starting from the crystal as relaxed in revPBE", "program": "our DFT code", "run_in": "revPBE", "as_run": ["Our DFT code strained the relaxed crystal, in revPBE."], "by_quantity": ["bulk modulus: revPBE, Hill's mean"], "in_general": "The cell is strained slightly along each independent direction, its atoms are relaxed, and the elastic constants are read from the stresses, in the ground state's own method and magnetic order. The moduli are Hill's means for a dense polycrystal at 0 K. They say how a perfect crystal gives at first, and nothing of when it yields or breaks. Our DFT code, VASP or ABINIT gives the forces and stresses, and our own scripts fit the constants to them. Outside our DFT code they also relax the atoms, and they correct VASP's stress for its cutoff."}, "notes": ["Our DFT code strained the relaxed crystal, in revPBE."], "structure": {"cell": {"a": 6.574, "b": 7.227, "c": 8.399, "beta": 125.46}, "sites": [["La", "4e", 0.1912, 0.1586, 0.2887], ["P", "4e", 0.3049, 0.6604, 0.196], ["O", "4e", 0.1165, 0.6733, 0.6197], ["O", "4e", 0.1893, 0.5062, 0.2503], ["O", "4e", 0.335, 0.6008, 0.0319], ["O", "4e", 0.4244, 0.2111, 0.1305]], "relaxed_in": "revPBE", "starting_structure": "a measured one from the Crystallography Open Database"}, "values": {"bulk_modulus_in_GPa": 90, "shear_modulus_in_GPa": 41, "Young's_modulus_in_GPa": 108}, "notes_on_the_results": {"notes": ["Elastic constants in GPa (atoms relaxed under strains of about 1%, x along a and y in the plane of a and b): C₁₁ = 207, C₁₂ = 67.8, C₁₃ = 66.8, C₂₂ = 147, C₂₃ = 58.0, C₃₃ = 114, C₄₄ = 38.9, C₅₅ = 41.8, C₆₆ = 41.3, C₁₅ = −3.1, C₂₅ = −13.2, C₃₅ = −12.9, C₄₆ = −7.6.", "A polycrystal, by Hill's mean: bulk modulus 90.1 GPa, shear modulus 41.4 GPa, Young's modulus 108 GPa, Poisson's ratio 0.30."]}, "run_times": {"this_calculation": ["Our DFT code, revPBE relaxation in a fixed cell for the elastic constants, 9 runs (24 atoms, 60 k-points): from 18 s (5 steps) to 89 s (6 steps) on 16 vCPUs, summing to 6.8 min."]}}